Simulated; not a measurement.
{"formula": "HfZr4Zn3", "space_group": "P4/mmm", "property": "electric field gradients and quadrupole couplings", "method": {"name": "r²SCAN", "program": "dft", "known_error": "In our tests on 74 crystals, 83 quadrupole couplings of various elements lay typically 10% from the measured ones, and within 25% four times in five, though small ones can be far off."}, "notes": ["The gradients are for atoms at rest. Vzz is the tensor's principal value of largest size. A coupling is the size of eQVzz/h, for the isotope's tabulated quadrupole moment Q (Stone, IAEA, INDC(NDS)-0833, 2021). A site's number counts its element's sites in the structure's order.", "Spin–orbit coupling is left out, which can move the gradients at and beside Hf. In our tests it moved some heavy elements' by next to nothing, and Bi's in Bi₂Se₃ by over half."], "caution": "Some of these results are doubtful; see the notes after them.", "values": {"sites": {"Hf": {"Vzz_1e21_V_per_m2": 4.26, "asymmetry": 0.0, "isotope": "177Hf", "quadrupole_coupling_size_MHz": 347, "highest_NQR_line_MHz": 74.4}, "Zr1": {"Vzz_1e21_V_per_m2": 0.99, "asymmetry": 0.0, "isotope": "91Zr", "quadrupole_coupling_size_MHz": 4.23, "highest_NQR_line_MHz": 1.27}, "Zr2": {"Vzz_1e21_V_per_m2": null}, "Zn1": {"Vzz_1e21_V_per_m2": -0.25, "asymmetry": 0.0, "Vzz_axis": "along c", "isotope": "67Zn", "quadrupole_coupling_size_MHz": 0.745, "highest_NQR_line_MHz": 0.223}, "Zn2": {"Vzz_1e21_V_per_m2": -0.37, "asymmetry": 0.0, "Vzz_axis": "along c", "isotope": "67Zn", "quadrupole_coupling_size_MHz": 1.1, "highest_NQR_line_MHz": 0.331}}}, "structure": {"cell": {"a": 3.287, "c": 14.486}, "sites": [["Hf", "1a", 0, 0, 0], ["Zr", "2h", 0.5, 0.5, 0.1454], ["Zr", "2h", 0.5, 0.5, 0.3825], ["Zn", "1b", 0, 0, 0.5], ["Zn", "2g", 0, 0, 0.2658]], "relaxed_in": "r²SCAN", "starting_structure": "a calculated one from the Alexandria database"}, "ground_state": {"method": "r²SCAN", "program": "dft", "energy_above_hull_meV_per_atom": 24, "magnetic_order": "none"}, "notes_on_the_results": {"notes": ["In 10²¹ V/m², Vzz comes out as −0.15 (asymmetry 0.00) at Zr2. That isn't given as a value, since it changes much with the k-points.", "At Zn1, a coarser mesh of k-points changes the gradient by 10%.", "At Zn2, a coarser mesh of k-points changes the gradient by 5%.", "At Hf and Zr1, a coarser mesh of k-points may change the gradient by up to a quarter, or by 0.04 × 10²¹ V/m² where it is small."]}, "run_times": {"this_property": ["r²SCAN single point with electric field gradients (8 atoms, 2,592 k-points): 16 s on 16 vCPUs (AMD EPYC).", "r²SCAN single point with electric field gradients (8 atoms, 1,176 k-points): 30 s on 4 vCPUs (AMD EPYC).", "Together these used 6.3 vCPU-minutes."]}}